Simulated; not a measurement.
{"formula": "Rb2LiYSb2", "space_group": "Ibam", "property": "spin–orbit splittings at the band edges", "method": {"name": "r²SCAN with spin–orbit coupling", "program": "dft", "known_error": "In our tests on 11 semiconductors with no atom heavier than tellurium, r²SCAN's split-off energies were typically 5% under the measured ones (in Carrier and Wei, arXiv:cond-mat/0403409), while its gaps are usually too narrow, and its spin splittings have had only one test against measurement (Sakano et al., arXiv:1205.3005)."}, "notes": ["The bands, and so the gap, were made self-consistent with spin–orbit coupling, with no atom moved.", "The crystal has an inversion, which with time reversal keeps every level twofold, so no band's spins are split.", "Coordinates of k are in the reciprocal axes of the conventional cell.", "The remaining notes are on the crystal's structure and ground state.", "The gap in r²SCAN+rVV10 is typically 20 to 30% too narrow, by our tests."], "structure": {"cell": {"a": 7.247, "b": 16.456, "c": 7.374}, "sites": [["Rb", "8j", 0.2187, 0.1779, 0], ["Li", "4a", 0, 0, 0.25], ["Y", "4b", 0.5, 0, 0.25], ["Sb", "8j", 0.2474, 0.4053, 0]], "relaxed_in": "r²SCAN+rVV10", "starting_structure": "a guess, made by putting other elements into another crystal's structure, and relaxing or resizing it with learned potentials"}, "values": {"r²SCAN_gap_without_the_coupling_eV": 1.28, "r²SCAN_gap_with_the_coupling_eV": 1.25, "valence_top_at": "near k = (0.48, 0.02, 0)", "conduction_bottom_at": "near k = (0.58, 0, 0)", "valence_spin_splitting_meV": 0, "valence_spin_splitting_coefficient_α_eV_Å": 0, "conduction_spin_splitting_meV": 0, "conduction_spin_splitting_coefficient_α_eV_Å": 0}, "ground_state": {"method": "r²SCAN+rVV10", "program": "dft", "energy_above_hull_meV_per_atom": 20, "magnetic_order": "none"}, "notes_on_the_results": {"notes": ["Without the coupling, neither edge is a threefold level that lies clear of the other bands, so no split-off energy is given.", "The remaining notes are on the crystal's structure and ground state.", "The crystal lies 20 meV per atom above another structure of this formula, one from our own calculations in space group P-4m2."]}, "run_times": {"this_property": ["r²SCAN single point, 2 runs (12 atoms): 8 s (24 k-points) and 16 s (96 k-points) on 4 vCPUs (Intel Xeon).", "r²SCAN single point with band energies, 3 runs (12 atoms, 24 k-points): from 10 s (bands at 9 k-points) to 22 s (bands at 32 k-points) on 4 vCPUs (Intel Xeon), summing to 42 s.", "r²SCAN+SOC single point with band energies (12 atoms, 24 k-points, with a search for the band edges over many further k-points): 26 s on 16 vCPUs (Intel Xeon).", "Together these used 11 vCPU-minutes."]}}